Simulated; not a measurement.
{"formula": "MnS", "space_group": "F-43m", "property": "the optical frequencies, with the atoms that move in each", "method": {"name": "lattice dynamics at Γ, starting from the crystal as relaxed in PBE+U (U = 3.9 eV on Mn)", "program": "our DFT code", "run_in": "PBE+U", "as_run": ["Our DFT code calculated the vibrations at Γ by perturbation theory in PBE+U, for the relaxed crystal, in its magnetic order and averaged over that order's domains."], "in_general": "The harmonic frequencies at the zone centre of the primitive cell are calculated in the ground state's own method and magnetic order, for a metal or an insulator. They leave out the longitudinal shift, anharmonicity and the rest of the zone, so they can't show that a crystal is stable. Against 15 or more crystals' measurements, r²SCAN's and HSE06's highest frequency was typically 2 or 3% off, more if soft. Our DFT code gives the force constants, or VASP the forces on displaced atoms, from which our own scripts take them. The scripts impose the crystal's symmetry and the acoustic sum rule, and find the modes."}, "structure": {"cell": {"a": 5.694}, "sites": [["Mn", "4a", 0, 0, 0], ["S", "4c", 0.25, 0.25, 0.25]], "relaxed_in": "PBE+U (U = 3.9 eV on Mn)", "starting_structure": "a measured one from the Crystallography Open Database"}, "values": {"lowest_optical_vibration_at_Γ_in_cm⁻¹": 268, "highest_vibration_at_Γ_without_the_longitudinal_shift_in_cm⁻¹": 268}, "notes_on_the_results": {"notes": ["Our DFT code calculated the vibrations at Γ by perturbation theory in PBE+U, for the relaxed crystal, in its magnetic order and averaged over that order's domains.", "Optical vibrations at Γ in cm⁻¹: 268 (×3). Its kinetic energy is 63% S and 37% Mn. In a polar crystal these are the transverse frequencies.", "Each element's frequency in cm⁻¹, if one of its atoms moved in every primitive cell, all in step, with the other atoms held, as a root mean square over sites and directions: Mn 163 and S 213. The root mean square of all the frequencies at Γ, with the three acoustic ones as zero, is 189 cm⁻¹."]}, "run_times": {"this_calculation": ["Our DFT code, PBE+U DFPT Γ-point phonons with their ground state (8 atoms, 75 k-points, spin-polarised): 25 s on 16 vCPUs (AMD EPYC)."]}}